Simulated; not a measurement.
{"formula": "Y4SbTe2S", "space_group": "P2/m", "property": "relaxed structure and formation energy", "method": {"name": "r²SCAN+rVV10", "program": "dft"}, "notes": ["A learned potential took the relaxation's first steps, and DFT finished it. No distortion of lower symmetry was looked for, except any that an order of spins or orbitals brings, so the crystal may be unstable against one.", "The values with spin–orbit coupling rest on a further run, with no atom moved. All the others leave it out.", "The hull is built from a list of measured and predicted phases of these elements, in the same method. Most of those were relaxed by a learned potential and then loosely by DFT, which in a few left the potential's cell as it was.", "In our tests the cohesive energies of 22 transition metals missed by 0.4 eV per atom on average, and a compound carries its elements' errors in proportion.", "The states at the Fermi level are averaged over about 0.1 eV.", "A label such as Y1 counts that element's sites, in the structure's order.", "Our list of phases has no other structure of this formula, so none was compared."], "values": {"formation_energy_eV_per_atom": -1.7, "energy_above_hull_meV_per_atom": 55, "cohesive_energy_eV_per_atom": 5.23, "band_gap_eV": 0.0, "states_at_fermi_level_per_eV_per_atom": 0.41, "unenhanced_sommerfeld_coefficient_mJ_per_K2_per_mol_of_atoms": 0.97, "density_g_per_cm3": 5.85, "volume_Å3_per_atom": 27.13, "magnetic_order": "none", "formation_energy_with_spin_orbit_eV_per_atom": -1.695, "band_gap_with_spin_orbit_eV": 0.0, "states_at_fermi_level_with_spin_orbit_per_eV_per_atom": 0.41, "dimensions_of_bonding": 3, "is_polar": false, "nearest_neighbours_Å": {"Y–S": 2.78, "Y–Sb": 2.97, "Y–Te": 3.05}, "neighbours": {"Y1": "2 S at 2.81 Å, 1 Sb at 2.98 Å and 3 Te (1 at 3.06 and 2 at 3.21 Å)", "Y2": "1 S at 2.78 Å, 2 Sb at 2.97 Å and 3 Te (2 at 3.05 and 1 at 3.23 Å) [YSTe₃, with angles of 84, 87, 94 and 178°]", "Sb": "6 Y (4 at 2.97 and 2 at 2.98 Å) [octahedron, angles 83 to 97°]", "Te1": "6 Y (4 at 3.21 and 2 at 3.23 Å)", "Te2": "6 Y (4 at 3.05 and 2 at 3.06 Å)", "S": "6 Y (2 at 2.78 and 4 at 2.81 Å)"}, "shortest_distances_of_other_pairs_Å": {"Y–Y": 3.74}, "lowest_mixture_of_other_formulas": [{"formula": "Y2TeS", "space_group": "P6_3/mmc", "share_of_atoms": 0.5, "formation_energy_eV_per_atom": -1.982, "structure_is_by_analogy": true}, {"formula": "Y2SbTe", "space_group": "R-3m", "share_of_atoms": 0.5, "formation_energy_eV_per_atom": -1.527, "structure_is_by_analogy": true}], "energy_above_that_mixture_meV_per_atom": 55}, "structure": {"cell": {"a": 7.328, "b": 4.207, "c": 7.446, "beta": 109.01}, "sites": [["Y", "2m", 0.2795, 0, 0.7847], ["Y", "2n", 0.2626, 0.5, 0.2254], ["Sb", "1a", 0, 0, 0], ["Te", "1f", 0, 0.5, 0.5], ["Te", "1g", 0.5, 0, 0.5], ["S", "1e", 0.5, 0.5, 0]], "relaxed_in": "r²SCAN+rVV10", "before_relaxation": {"source": "a calculated one from the Alexandria database", "space_group": "P2/m", "cell": {"a": 7.372, "b": 4.226, "c": 7.499, "beta": 108.93}, "sites": [["Y", "2m", 0.2805, 0, 0.7859], ["Y", "2n", 0.2632, 0.5, 0.2249], ["Sb", "1a", 0, 0, 0], ["Te", "1f", 0, 0.5, 0.5], ["Te", "1g", 0.5, 0, 0.5], ["S", "1e", 0.5, 0.5, 0]]}}, "notes_on_the_results": {"notes": ["Through its 3 Te and 2 S, Y1 shares edges with 8 Y, and corners with 9 Y (Y–S/Te–Y 88 to 180°). Through its 3 Te and 1 S, Y2 shares edges with 5 Y, and corners with 10 Y (Y–S/Te–Y 87 to 180°). That count leaves out Sb.", "The formation energy is relative to hcp Y (ferromagnetic in r²SCAN+rVV10, unlike the real metal; the moments lower that metal by about 40 meV per Y atom), rhombohedral Sb, trigonal Te and orthorhombic S₈.", "No lower state came from starting with parallel spins."], "on_the_method": {"known_error": "On compounds with a large volume per atom in our tests, it missed measured formation enthalpies by 0.06 eV per atom and volumes by 1.7% on average. Its competing phases and elements may have used any of our builds. Put on one zero, their energies agreed within 0.13 meV per atom in nine of ten, but about one magnetic run in fifty ended in another state."}}, "run_times": {"relaxation_and_ground_state": ["The learned potential PET-MAD, first guess at the structure, which DFT may not use (8 atoms): 11 s on 4 vCPUs (Intel Xeon).", "r²SCAN+rVV10 single point, 2 runs (8 atoms): 11 s (48 k-points, spin-polarised) and 11 s (144 k-points, light settings) on 4 vCPUs (AMD EPYC).", "r²SCAN+rVV10 single point, 3 runs (8 atoms): from 8 s to 11 s (both of those: 144 k-points, spin-polarised, light settings) on 16 vCPUs (AMD EPYC), summing to 29 s.", "r²SCAN+rVV10 relaxation (8 atoms, 168 k-points, 4 steps): 10 s on 16 vCPUs (AMD EPYC).", "r²SCAN+rVV10 single point with band energies (8 atoms, 224 k-points, bands at 299 k-points): 11 s on 16 vCPUs (AMD EPYC).", "r²SCAN+rVV10 single point with density of states (8 atoms, 96 k-points, 768-point k-mesh for the density of states): 11 s on 16 vCPUs (AMD EPYC).", "r²SCAN+rVV10+SOC single point with density of states (8 atoms, 96 k-points, 768-point k-mesh for the density of states): 33 s on 16 vCPUs (AMD EPYC).", "Together these used 27 vCPU-minutes."]}}